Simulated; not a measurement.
{"material": "amorphous Ti₀.₈Al₀.₂O₁.₉ on 4H-SiC", "family": "amorphous insulators on GaN and silicon carbide", "design": {"channel": "4H-SiC", "host": "Ti", "guest": "Al", "share": 0.2, "nitrogen": 0}, "what": "one periodic stack of amorphous Ti₀.₈Al₀.₂O₁.₉ and 4H-SiC(0001), with two interfaces", "formula": "Al6Ti24C120H24O69Si120", "method": "Quenched from the melt with the learned potential PET-MAD, and partly relaxed in r²SCAN with the channel's inner planes held. The barriers use this stack's line-up, HSE06 edges for the channel, and dielectric-dependent PBE0 edges for the vibrating glass. The channel is two mirrored halves, whose backs are capped with hydrogen and face each other across a gap.", "check_against_measurements": {"summary": "Barriers for holes were compared with 18 photoemission values from three groups, mostly of simple oxides on GaN. A change of insulator within one group's values was 0.63 eV off, against 1.03 eV for predicting no change, but among the metal oxides alone it was hardly better than predicting no change. Barriers for electrons failed the same check (1.6 eV off, no better than no change), and oxynitrides, the interface's own dipole and the other properties are unchecked.", "properties": {"barrier for holes": {"bar": "missed, with an error in a change of 0.63 eV, where 0.5 was allowed and predicting no change gives 1.03", "least_change_taken_as_resolved": "0.65 eV"}}, "failed": {"barrier for electrons": "an error in a change of 1.63 eV, against a bar of 0.50 and 1.60 for predicting no change"}}, "known_limit": "Against 12 measured cases on GaN and SiC, ten of this method's conduction edges were within about 0.8 eV, as often high as low. MgO's was about 3 eV too low, and that of an oxide of Al and Ti 1.5 eV too high. So a change in the barrier for electrons between insulators was no better than predicting none.", "caveats": ["By our own rule, a cell is partly crystallised if its cations' strongest Bragg peak is over half a perfect crystal's. Glassy ones have 0.15 to 0.4 of it, and some lie between.", "The hybrid's gaps of these glasses can miss those of real films by about 2 eV either way. Silica's is 9.9 eV against a measured 8.9 (Afanas'ev and Stesmans, 2000), and MgO's barriers on GaN are 2.3 eV for holes and 0.1 for electrons, against a measured 1.2 and 2.8 (Supardan and colleagues, 2019)."], "why_null": "On GaN, this method put the conduction edge about 3 eV too low for MgO, and 1.5 eV too high for an oxide of Al and Ti, so it gives no barrier for electrons for insulators like those.", "quench_ps": 13.8, "partly_crystallised": false, "strongest_bragg_peak_of_the_cations": 0.227, "barriers_ev": {"electrons": null, "holes": 2.016}, "r2scan_gap_at_one_k_point_ev": 1.672, "largest_force_left_ev_angstrom": 0.043, "structure_from_learned_potential": {"lattice_angstrom": [[9.228, 5.328, 0.0], [-9.228, 5.328, 0.0], [0.0, 0.0, 42.557]], "sites_fractional": [["Si", 0.9956, 0.4978, 0.6433], ["Si", 0.1632, 0.8349, 0.6445], ["Si", 0.9966, 0.9994, 0.6439], ["Si", 0.1638, 0.3313, 0.6426], ["Si", 0.3295, 0.6644, 0.6455], ["Si", 0.3296, 0.1651, 0.6436], ["Si", 0.4979, 0.4991, 0.6432], ["Si", 0.6705, 0.8313, 0.6455], ["Si", 0.5057, 0.0014, 0.6471], ["Si", 0.6549, 0.327, 0.6453], ["Si", 0.8304, 0.663, 0.6443], ["Si", 0.8312, 0.1677, 0.6435], ["C", 0.1644, 0.6676, 0.63], ["C", 0.3354, 0.9995, 0.6308], ["C", 0.1635, 0.1642, 0.629], ["C", 0.3317, 0.4999, 0.6293], ["C", 0.4999, 0.8313, 0.6319], ["C", 0.4939, 0.3318, 0.6285], ["C", 0.6646, 0.6645, 0.6289], ["C", 0.8314, 0.0001, 0.6294], ["C", 0.6643, 0.1663, 0.6293], ["C", 0.8274, 0.4947, 0.6301], ["C", 0.9965, 0.8322, 0.6292], ["C", 0.9981, 0.3326, 0.6284], ["Si", 0.1664, 0.6672, 0.5852], ["Si", 0.3344, 1.0, 0.5856], ["Si", 0.1661, 0.1662, 0.5847], ["Si", 0.3333, 0.5003, 0.5849], ["Si", 0.5, 0.8331, 0.5861], ["Si", 0.499, 0.3331, 0.5846], ["Si", 0.6662, 0.6664, 0.5849], ["Si", 0.8328, 0.9997, 0.585], ["Si", 0.6659, 0.1666, 0.5852], ["Si", 0.8319, 0.4986, 0.5853], ["Si", 0.9992, 0.833, 0.585], ["Si", 0.9994, 0.3331, 0.5845], ["C", 0.1667, 0.5, 0.5701], ["C", 0.3333, 0.8333, 0.5701], ["C", 0.1667, 1.0, 0.5701], ["C", 0.3333, 0.3333, 0.5701], ["C", 0.5, 0.6667, 0.5701], ["C", 0.5, 0.1667, 0.5701], ["C", 0.6667, 0.5, 0.5701], ["C", 0.8333, 0.8333, 0.5701], ["C", 0.6667, 1.0, 0.5701], ["C", 0.8333, 0.3333, 0.5701], ["C", 0.0, 0.6667, 0.5701], ["C", 0.0, 0.1667, 0.5701], ["Si", 0.1667, 0.5, 0.5256], ["Si", 0.3333, 0.8333, 0.5256], ["Si", 0.1667, 1.0, 0.5256], ["Si", 0.3333, 0.3333, 0.5256], ["Si", 0.5, 0.6667, 0.5256], ["Si", 0.5, 0.1667, 0.5256], ["Si", 0.6667, 0.5, 0.5256], ["Si", 0.8333, 0.8333, 0.5256], ["Si", 0.6667, 1.0, 0.5256], ["Si", 0.8333, 0.3333, 0.5256], ["Si", 0.0, 0.6667, 0.5256], ["Si", 0.0, 0.1667, 0.5256], ["C", 0.1667, 0.6667, 0.5108], ["C", 0.3333, 0.0, 0.5108], ["C", 0.1667, 0.1667, 0.5108], ["C", 0.3333, 0.5, 0.5108], ["C", 0.5, 0.8333, 0.5108], ["C", 0.5, 0.3333, 0.5108], ["C", 0.6667, 0.6667, 0.5108], ["C", 0.8333, 0.0, 0.5108], ["C", 0.6667, 0.1667, 0.5108], ["C", 0.8333, 0.5, 0.5108], ["C", 0.0, 0.8333, 0.5108], ["C", 0.0, 0.3333, 0.5108], ["Si", 0.1667, 0.6667, 0.4664], ["Si", 0.3333, 0.0, 0.4664], ["Si", 0.1667, 0.1667, 0.4664], ["Si", 0.3333, 0.5, 0.4664], ["Si", 0.5, 0.8333, 0.4664], ["Si", 0.5, 0.3333, 0.4664], ["Si", 0.6667, 0.6667, 0.4664], ["Si", 0.8333, 0.0, 0.4664], ["Si", 0.6667, 0.1667, 0.4664], ["Si", 0.8333, 0.5, 0.4664], ["Si", 0.0, 0.8333, 0.4664], ["Si", 0.0, 0.3333, 0.4664], ["C", 1.0, 0.5, 0.4518], ["C", 0.1667, 0.8333, 0.4518], ["C", 0.0, 0.0, 0.4518], ["C", 0.1667, 0.3333, 0.4518], ["C", 0.3333, 0.6667, 0.4518], ["C", 0.3333, 0.1667, 0.4518], ["C", 0.5, 0.5, 0.4518], ["C", 0.6667, 0.8333, 0.4518], ["C", 0.5, 1.0, 0.4518], ["C", 0.6667, 0.3333, 0.4518], ["C", 0.8333, 0.6667, 0.4518], ["C", 0.8333, 0.1667, 0.4518], ["Si", 1.0, 0.5, 0.4073], ["Si", 0.1667, 0.8333, 0.4073], ["Si", 0.0, 0.0, 0.4073], ["Si", 0.1667, 0.3333, 0.4073], ["Si", 0.3333, 0.6667, 0.4073], ["Si", 0.3333, 0.1667, 0.4073], ["Si", 0.5, 0.5, 0.4073], ["Si", 0.6667, 0.8333, 0.4073], ["Si", 0.5, 1.0, 0.4073], ["Si", 0.6667, 0.3333, 0.4073], ["Si", 0.8333, 0.6667, 0.4073], ["Si", 0.8333, 0.1667, 0.4073], ["C", 0.1667, 0.6667, 0.3925], ["C", 0.3333, 0.0, 0.3925], ["C", 0.1667, 0.1667, 0.3925], ["C", 0.3333, 0.5, 0.3925], ["C", 0.5, 0.8333, 0.3925], ["C", 0.5, 0.3333, 0.3925], ["C", 0.6667, 0.6667, 0.3925], ["C", 0.8333, 0.0, 0.3925], ["C", 0.6667, 0.1667, 0.3925], ["C", 0.8333, 0.5, 0.3925], ["C", 0.0, 0.8333, 0.3925], ["C", 0.0, 0.3333, 0.3925], ["H", 0.1667, 0.6667, 0.3673], ["H", 0.3333, 0.0, 0.3673], ["H", 0.1667, 0.1667, 0.3673], ["H", 0.3333, 0.5, 0.3673], ["H", 0.5, 0.8333, 0.3673], ["H", 0.5, 0.3333, 0.3673], ["H", 0.6667, 0.6667, 0.3673], ["H", 0.8333, 0.0, 0.3673], ["H", 0.6667, 0.1667, 0.3673], ["H", 0.8333, 0.5, 0.3673], ["H", 0.0, 0.8333, 0.3673], ["H", 0.0, 0.3333, 0.3673], ["Si", 0.0033, 0.5023, 0.9989], ["Si", 0.1643, 0.8384, 0.9988], ["Si", 0.0003, 0.0047, 0.0005], ["Si", 0.1703, 0.3372, 0.0006], ["Si", 0.3344, 0.6689, 0.0016], ["Si", 0.3317, 0.1743, 0.9994], ["Si", 0.5082, 0.5064, 0.9985], ["Si", 0.6694, 0.8397, 0.0024], ["Si", 0.5022, 0.0002, 0.9992], ["Si", 0.6641, 0.3346, 0.9989], ["Si", 0.8357, 0.6763, 0.998], ["Si", 0.837, 0.1696, 0.0004], ["C", 0.1669, 0.6715, 0.0143], ["C", 0.3347, 0.0048, 0.0126], ["C", 0.1659, 0.1698, 0.0154], ["C", 0.3385, 0.5029, 0.0146], ["C", 0.5, 0.8352, 0.0156], ["C", 0.5005, 0.3373, 0.0145], ["C", 0.6695, 0.6711, 0.0149], ["C", 0.8358, 0.0045, 0.0161], ["C", 0.6681, 0.1694, 0.0137], ["C", 0.8347, 0.5044, 0.0121], ["C", 0.0005, 0.8379, 0.0149], ["C", 0.0029, 0.3373, 0.0149], ["Si", 0.1663, 0.6676, 0.0589], ["Si", 0.3335, 0.0009, 0.0582], ["Si", 0.1664, 0.1671, 0.0594], ["Si", 0.3347, 0.5003, 0.059], ["Si", 0.4998, 0.8336, 0.0596], ["Si", 0.4999, 0.3342, 0.0588], ["Si", 0.6672, 0.6669, 0.0591], ["Si", 0.8341, 0.0008, 0.0597], ["Si", 0.6668, 0.1671, 0.0586], ["Si", 0.8336, 0.501, 0.058], ["Si", 0.9998, 0.8338, 0.059], ["Si", 0.0005, 0.334, 0.0591], ["C", 0.1667, 0.5, 0.0738], ["C", 0.3333, 0.8333, 0.0738], ["C", 0.1667, 1.0, 0.0738], ["C", 0.3333, 0.3333, 0.0738], ["C", 0.5, 0.6667, 0.0738], ["C", 0.5, 0.1667, 0.0738], ["C", 0.6667, 0.5, 0.0738], ["C", 0.8333, 0.8333, 0.0738], ["C", 0.6667, 1.0, 0.0738], ["C", 0.8333, 0.3333, 0.0738], ["C", 0.0, 0.6667, 0.0738], ["C", 0.0, 0.1667, 0.0738], ["Si", 0.1667, 0.5, 0.1183], ["Si", 0.3333, 0.8333, 0.1183], ["Si", 0.1667, 1.0, 0.1183], ["Si", 0.3333, 0.3333, 0.1183], ["Si", 0.5, 0.6667, 0.1183], ["Si", 0.5, 0.1667, 0.1183], ["Si", 0.6667, 0.5, 0.1183], ["Si", 0.8333, 0.8333, 0.1183], ["Si", 0.6667, 1.0, 0.1183], ["Si", 0.8333, 0.3333, 0.1183], ["Si", 0.0, 0.6667, 0.1183], ["Si", 0.0, 0.1667, 0.1183], ["C", 0.1667, 0.6667, 0.1331], ["C", 0.3333, 0.0, 0.1331], ["C", 0.1667, 0.1667, 0.1331], ["C", 0.3333, 0.5, 0.1331], ["C", 0.5, 0.8333, 0.1331], ["C", 0.5, 0.3333, 0.1331], ["C", 0.6667, 0.6667, 0.1331], ["C", 0.8333, 0.0, 0.1331], ["C", 0.6667, 0.1667, 0.1331], ["C", 0.8333, 0.5, 0.1331], ["C", 0.0, 0.8333, 0.1331], ["C", 0.0, 0.3333, 0.1331], ["Si", 0.1667, 0.6667, 0.1775], ["Si", 0.3333, 0.0, 0.1775], ["Si", 0.1667, 0.1667, 0.1775], ["Si", 0.3333, 0.5, 0.1775], ["Si", 0.5, 0.8333, 0.1775], ["Si", 0.5, 0.3333, 0.1775], ["Si", 0.6667, 0.6667, 0.1775], ["Si", 0.8333, 0.0, 0.1775], ["Si", 0.6667, 0.1667, 0.1775], ["Si", 0.8333, 0.5, 0.1775], ["Si", 0.0, 0.8333, 0.1775], ["Si", 0.0, 0.3333, 0.1775], ["C", 1.0, 0.5, 0.1922], ["C", 0.1667, 0.8333, 0.1922], ["C", 0.0, 0.0, 0.1922], ["C", 0.1667, 0.3333, 0.1922], ["C", 0.3333, 0.6667, 0.1922], ["C", 0.3333, 0.1667, 0.1922], ["C", 0.5, 0.5, 0.1922], ["C", 0.6667, 0.8333, 0.1922], ["C", 0.5, 1.0, 0.1922], ["C", 0.6667, 0.3333, 0.1922], ["C", 0.8333, 0.6667, 0.1922], ["C", 0.8333, 0.1667, 0.1922], ["Si", 1.0, 0.5, 0.2367], ["Si", 0.1667, 0.8333, 0.2367], ["Si", 0.0, 0.0, 0.2367], ["Si", 0.1667, 0.3333, 0.2367], ["Si", 0.3333, 0.6667, 0.2367], ["Si", 0.3333, 0.1667, 0.2367], ["Si", 0.5, 0.5, 0.2367], ["Si", 0.6667, 0.8333, 0.2367], ["Si", 0.5, 1.0, 0.2367], ["Si", 0.6667, 0.3333, 0.2367], ["Si", 0.8333, 0.6667, 0.2367], ["Si", 0.8333, 0.1667, 0.2367], ["C", 0.1667, 0.6667, 0.2515], ["C", 0.3333, 0.0, 0.2515], ["C", 0.1667, 0.1667, 0.2515], ["C", 0.3333, 0.5, 0.2515], ["C", 0.5, 0.8333, 0.2515], ["C", 0.5, 0.3333, 0.2515], ["C", 0.6667, 0.6667, 0.2515], ["C", 0.8333, 0.0, 0.2515], ["C", 0.6667, 0.1667, 0.2515], ["C", 0.8333, 0.5, 0.2515], ["C", 0.0, 0.8333, 0.2515], ["C", 0.0, 0.3333, 0.2515], ["H", 0.1667, 0.6667, 0.2766], ["H", 0.3333, 0.0, 0.2766], ["H", 0.1667, 0.1667, 0.2766], ["H", 0.3333, 0.5, 0.2766], ["H", 0.5, 0.8333, 0.2766], ["H", 0.5, 0.3333, 0.2766], ["H", 0.6667, 0.6667, 0.2766], ["H", 0.8333, 0.0, 0.2766], ["H", 0.6667, 0.1667, 0.2766], ["H", 0.8333, 0.5, 0.2766], ["H", 0.0, 0.8333, 0.2766], ["H", 0.0, 0.3333, 0.2766], ["Ti", 0.5237, 0.9411, 0.9203], ["O", 0.863, 0.1897, 0.7884], ["O", 0.7511, 0.2812, 0.7355], ["Ti", 0.8796, 0.0664, 0.9304], ["Ti", 0.3329, 0.2732, 0.7792], ["O", 0.4936, 0.8779, 0.8711], ["Ti", 0.2347, 0.2443, 0.9283], ["O", 0.7031, 0.6417, 0.7922], ["O", 0.6425, 0.3289, 0.9609], ["Ti", 0.8113, 0.5857, 0.8797], ["O", 0.289, 0.453, 0.9082], ["O", 0.3201, 0.1682, 0.6827], ["O", 0.5058, 0.4945, 0.6829], ["O", 0.3137, 0.9943, 0.7332], ["O", 0.1754, 0.0417, 0.9097], ["O", 0.0444, 0.1936, 0.9133], ["O", 0.2387, 0.8705, 0.8564], ["Ti", 0.7189, 0.4019, 0.7581], ["O", 0.7841, 0.727, 0.8506], ["Ti", 0.9456, 0.5733, 0.806], ["O", 0.2089, 0.6442, 0.905], ["O", 0.1857, 0.307, 0.7905], ["O", 0.5167, 0.7418, 0.9151], ["O", 0.5304, 0.2252, 0.7807], ["Al", 0.3417, 0.1005, 0.8869], ["O", 0.471, 0.3973, 0.8088], ["O", 0.0689, 0.9945, 0.8425], ["O", 0.7134, 0.0507, 0.9059], ["O", 0.8862, 0.5919, 0.7608], ["Ti", 0.4164, 0.0274, 0.7682], ["Ti", 0.5958, 0.4032, 0.9269], ["O", 0.0097, 0.9219, 0.7365], ["O", 0.538, 0.5215, 0.9596], ["O", 0.9998, 0.7306, 0.9004], ["O", 0.7938, 0.0221, 0.7346], ["O", 0.6965, 0.8246, 0.6834], ["O", 0.8458, 0.8749, 0.9156], ["Ti", 0.148, 0.4811, 0.7013], ["Ti", 0.0286, 0.8699, 0.9312], ["O", 0.5083, 0.9806, 0.9615], ["Ti", 0.6919, 0.1081, 0.7137], ["O", 0.6787, 0.8527, 0.9642], ["Ti", 0.049, 0.3479, 0.7802], ["Ti", 0.7353, 0.0086, 0.7801], ["O", 0.3083, 0.6416, 0.684], ["O", 0.9629, 0.5894, 0.8513], ["O", 0.8502, 0.1638, 0.9624], ["Ti", 0.5691, 0.2759, 0.8277], ["O", 0.1821, 0.3494, 0.9617], ["Ti", 0.3843, 0.8271, 0.8349], ["Al", 0.6718, 0.6139, 0.7054], ["O", 0.7456, 0.7484, 0.7348], ["Ti", 0.1683, 0.9905, 0.7098], ["O", 0.6123, 0.3055, 0.6823], ["Ti", 0.8624, 0.7625, 0.7691], ["Al", 0.4717, 0.3228, 0.7043], ["Ti", 0.6801, 0.0376, 0.8573], ["O", 0.9996, 0.003, 0.6827], ["Al", 0.1254, 0.6952, 0.8746], ["O", 0.142, 0.8433, 0.9604], ["O", 0.2616, 0.6488, 0.8491], ["O", 0.536, 0.0117, 0.6854], ["O", 0.4348, 0.03, 0.9065], ["O", 0.1552, 0.8534, 0.6827], ["O", 0.0043, 0.493, 0.6819], ["O", 0.8371, 0.7033, 0.9596], ["O", 0.7678, 0.4093, 0.8026], ["O", 0.5945, 0.9339, 0.8161], ["Ti", 0.1776, 0.9478, 0.8208], ["O", 0.1604, 0.3389, 0.6811], ["O", 0.7535, 0.4258, 0.9044], ["O", 0.3164, 0.1968, 0.9619], ["O", 0.4157, 0.2817, 0.9059], ["O", 0.668, 0.1956, 0.8457], ["O", 0.6518, 0.4505, 0.8515], ["O", 0.4799, 0.609, 0.8518], ["O", 0.0255, 0.4969, 0.9606], ["Ti", 0.6758, 0.7257, 0.934], ["O", 0.3254, 0.8865, 0.7989], ["O", 0.0679, 0.5089, 0.7998], ["O", 0.0984, 0.4218, 0.7415], ["O", 0.8262, 0.169, 0.682], ["O", 0.2526, 0.0786, 0.7878], ["O", 0.3924, 0.148, 0.8466], ["O", 0.3482, 0.2804, 0.7375], ["O", 0.5715, 0.0073, 0.7558], ["Al", 0.8523, 0.9162, 0.7118], ["O", 0.8387, 0.0325, 0.8517], ["O", 0.6565, 0.5852, 0.9054], ["Ti", 0.3782, 0.6211, 0.8843], ["Ti", 0.1841, 0.5201, 0.9387], ["O", 0.6193, 0.4563, 0.7308], ["O", 0.8429, 0.9161, 0.7935], ["O", 0.0167, 0.7844, 0.8017], ["Al", 0.8821, 0.9083, 0.8356], ["Ti", 0.6054, 0.5735, 0.8293], ["O", 0.3225, 0.6549, 0.9631], ["O", 0.8214, 0.6555, 0.6821], ["O", 0.0022, 0.0113, 0.9615]]}, "structure_after_r2scan": {"lattice_angstrom": [[9.228, 5.328, 0.0], [-9.228, 5.328, 0.0], [0.0, 0.0, 42.557]], "sites_fractional": [["Si", 0.9964, 0.4958, 0.6432], ["Si", 0.1637, 0.8317, 0.6437], ["Si", 0.9976, 0.9975, 0.6437], ["Si", 0.1644, 0.33, 0.6425], ["Si", 0.33, 0.6623, 0.6454], ["Si", 0.3294, 0.1623, 0.6432], ["Si", 0.4989, 0.4967, 0.6436], ["Si", 0.6714, 0.8318, 0.6455], ["Si", 0.506, 0.9992, 0.6465], ["Si", 0.6558, 0.3247, 0.6449], ["Si", 0.8309, 0.6618, 0.644], ["Si", 0.8324, 0.1655, 0.6432], ["C", 0.1649, 0.6653, 0.6298], ["C", 0.3355, 0.9974, 0.6306], ["C", 0.164, 0.1629, 0.629], ["C", 0.333, 0.4982, 0.6296], ["C", 0.5001, 0.8296, 0.6318], ["C", 0.4944, 0.3299, 0.6285], ["C", 0.6649, 0.6635, 0.6293], ["C", 0.833, 0.999, 0.6291], ["C", 0.6655, 0.1646, 0.6293], ["C", 0.8282, 0.4936, 0.6302], ["C", 0.9972, 0.8304, 0.6291], ["C", 0.9986, 0.3311, 0.6284], ["Si", 0.1665, 0.6667, 0.5851], ["Si", 0.3345, 0.9996, 0.5854], ["Si", 0.166, 0.166, 0.5846], ["Si", 0.3338, 0.5001, 0.585], ["Si", 0.5, 0.8326, 0.586], ["Si", 0.4989, 0.3328, 0.5846], ["Si", 0.6661, 0.6661, 0.585], ["Si", 0.8332, 0.9997, 0.5849], ["Si", 0.6662, 0.1662, 0.5851], ["Si", 0.832, 0.4983, 0.5853], ["Si", 0.9992, 0.8326, 0.5849], ["Si", 0.9993, 0.3327, 0.5845], ["C", 0.1667, 0.5, 0.5701], ["C", 0.3333, 0.8333, 0.5701], ["C", 0.1667, 1.0, 0.5701], ["C", 0.3333, 0.3333, 0.5701], ["C", 0.5, 0.6667, 0.5701], ["C", 0.5, 0.1667, 0.5701], ["C", 0.6667, 0.5, 0.5701], ["C", 0.8333, 0.8333, 0.5701], ["C", 0.6667, 1.0, 0.5701], ["C", 0.8333, 0.3333, 0.5701], ["C", 0.0, 0.6667, 0.5701], ["C", 0.0, 0.1667, 0.5701], ["Si", 0.1667, 0.5, 0.5256], ["Si", 0.3333, 0.8333, 0.5256], ["Si", 0.1667, 1.0, 0.5256], ["Si", 0.3333, 0.3333, 0.5256], ["Si", 0.5, 0.6667, 0.5256], ["Si", 0.5, 0.1667, 0.5256], ["Si", 0.6667, 0.5, 0.5256], ["Si", 0.8333, 0.8333, 0.5256], ["Si", 0.6667, 1.0, 0.5256], ["Si", 0.8333, 0.3333, 0.5256], ["Si", 0.0, 0.6667, 0.5256], ["Si", 0.0, 0.1667, 0.5256], ["C", 0.1667, 0.6667, 0.5108], ["C", 0.3333, 0.0, 0.5108], ["C", 0.1667, 0.1667, 0.5108], ["C", 0.3333, 0.5, 0.5108], ["C", 0.5, 0.8333, 0.5108], ["C", 0.5, 0.3333, 0.5108], ["C", 0.6667, 0.6667, 0.5108], ["C", 0.8333, 0.0, 0.5108], ["C", 0.6667, 0.1667, 0.5108], ["C", 0.8333, 0.5, 0.5108], ["C", 0.0, 0.8333, 0.5108], ["C", 0.0, 0.3333, 0.5108], ["Si", 0.1667, 0.6667, 0.4664], ["Si", 0.3333, 0.0, 0.4664], ["Si", 0.1667, 0.1667, 0.4664], ["Si", 0.3333, 0.5, 0.4664], ["Si", 0.5, 0.8333, 0.4664], ["Si", 0.5, 0.3333, 0.4664], ["Si", 0.6667, 0.6667, 0.4664], ["Si", 0.8333, 0.0, 0.4664], ["Si", 0.6667, 0.1667, 0.4664], ["Si", 0.8333, 0.5, 0.4664], ["Si", 0.0, 0.8333, 0.4664], ["Si", 0.0, 0.3333, 0.4664], ["C", 1.0, 0.5, 0.4518], ["C", 0.1667, 0.8333, 0.4518], ["C", 0.0, 0.0, 0.4518], ["C", 0.1667, 0.3333, 0.4518], ["C", 0.3333, 0.6667, 0.4518], ["C", 0.3333, 0.1667, 0.4518], ["C", 0.5, 0.5, 0.4518], ["C", 0.6667, 0.8333, 0.4518], ["C", 0.5, 1.0, 0.4518], ["C", 0.6667, 0.3333, 0.4518], ["C", 0.8333, 0.6667, 0.4518], ["C", 0.8333, 0.1667, 0.4518], ["Si", 1.0, 0.5, 0.4073], ["Si", 0.1667, 0.8333, 0.4073], ["Si", 0.0, 0.0, 0.4073], ["Si", 0.1667, 0.3333, 0.4073], ["Si", 0.3333, 0.6667, 0.4073], ["Si", 0.3333, 0.1667, 0.4073], ["Si", 0.5, 0.5, 0.4073], ["Si", 0.6667, 0.8333, 0.4073], ["Si", 0.5, 1.0, 0.4073], ["Si", 0.6667, 0.3333, 0.4073], ["Si", 0.8333, 0.6667, 0.4073], ["Si", 0.8333, 0.1667, 0.4073], ["C", 0.1667, 0.6667, 0.3925], ["C", 0.3333, 0.0, 0.3925], ["C", 0.1667, 0.1667, 0.3925], ["C", 0.3333, 0.5, 0.3925], ["C", 0.5, 0.8333, 0.3925], ["C", 0.5, 0.3333, 0.3925], ["C", 0.6667, 0.6667, 0.3925], ["C", 0.8333, 0.0, 0.3925], ["C", 0.6667, 0.1667, 0.3925], ["C", 0.8333, 0.5, 0.3925], ["C", 0.0, 0.8333, 0.3925], ["C", 0.0, 0.3333, 0.3925], ["H", 0.1667, 0.6667, 0.3673], ["H", 0.3333, 0.0, 0.3673], ["H", 0.1667, 0.1667, 0.3673], ["H", 0.3333, 0.5, 0.3673], ["H", 0.5, 0.8333, 0.3673], ["H", 0.5, 0.3333, 0.3673], ["H", 0.6667, 0.6667, 0.3673], ["H", 0.8333, 0.0, 0.3673], ["H", 0.6667, 0.1667, 0.3673], ["H", 0.8333, 0.5, 0.3673], ["H", 0.0, 0.8333, 0.3673], ["H", 0.0, 0.3333, 0.3673], ["Si", 0.0037, 0.5013, 0.9988], ["Si", 0.1644, 0.8368, 0.9989], ["Si", 0.0005, 0.0027, 0.0008], ["Si", 0.1691, 0.3358, 0.0008], ["Si", 0.3341, 0.668, 0.0011], ["Si", 0.3318, 0.1739, 0.9992], ["Si", 0.5085, 0.5049, 0.9988], ["Si", 0.6697, 0.839, 0.0019], ["Si", 0.5023, 0.9997, 0.999], ["Si", 0.6643, 0.3326, 0.9995], ["Si", 0.8359, 0.6743, 0.9986], ["Si", 0.8367, 0.1679, 0.0003], ["C", 0.1672, 0.6704, 0.0141], ["C", 0.3348, 0.0042, 0.0123], ["C", 0.1658, 0.1688, 0.0153], ["C", 0.3381, 0.5022, 0.0142], ["C", 0.5, 0.8341, 0.0152], ["C", 0.5008, 0.3361, 0.0147], ["C", 0.6695, 0.6707, 0.0149], ["C", 0.8357, 0.0031, 0.0159], ["C", 0.6683, 0.1677, 0.0138], ["C", 0.835, 0.5029, 0.0121], ["C", 0.0009, 0.8364, 0.0151], ["C", 0.0021, 0.336, 0.0148], ["Si", 0.1663, 0.6674, 0.0588], ["Si", 0.3335, 0.0008, 0.0582], ["Si", 0.1663, 0.1669, 0.0594], ["Si", 0.3347, 0.5002, 0.0589], ["Si", 0.4997, 0.8332, 0.0594], ["Si", 0.4998, 0.3338, 0.0589], ["Si", 0.6671, 0.667, 0.0591], ["Si", 0.834, 0.0005, 0.0597], ["Si", 0.6667, 0.1666, 0.0587], ["Si", 0.8338, 0.5007, 0.0581], ["Si", 0.9998, 0.8336, 0.0591], ["Si", 0.0002, 0.3337, 0.0591], ["C", 0.1667, 0.5, 0.0738], ["C", 0.3333, 0.8333, 0.0738], ["C", 0.1667, 1.0, 0.0738], ["C", 0.3333, 0.3333, 0.0738], ["C", 0.5, 0.6667, 0.0738], ["C", 0.5, 0.1667, 0.0738], ["C", 0.6667, 0.5, 0.0738], ["C", 0.8333, 0.8333, 0.0738], ["C", 0.6667, 1.0, 0.0738], ["C", 0.8333, 0.3333, 0.0738], ["C", 0.0, 0.6667, 0.0738], ["C", 0.0, 0.1667, 0.0738], ["Si", 0.1667, 0.5, 0.1183], ["Si", 0.3333, 0.8333, 0.1183], ["Si", 0.1667, 1.0, 0.1183], ["Si", 0.3333, 0.3333, 0.1183], ["Si", 0.5, 0.6667, 0.1183], ["Si", 0.5, 0.1667, 0.1183], ["Si", 0.6667, 0.5, 0.1183], ["Si", 0.8333, 0.8333, 0.1183], ["Si", 0.6667, 1.0, 0.1183], ["Si", 0.8333, 0.3333, 0.1183], ["Si", 0.0, 0.6667, 0.1183], ["Si", 0.0, 0.1667, 0.1183], ["C", 0.1667, 0.6667, 0.1331], ["C", 0.3333, 0.0, 0.1331], ["C", 0.1667, 0.1667, 0.1331], ["C", 0.3333, 0.5, 0.1331], ["C", 0.5, 0.8333, 0.1331], ["C", 0.5, 0.3333, 0.1331], ["C", 0.6667, 0.6667, 0.1331], ["C", 0.8333, 0.0, 0.1331], ["C", 0.6667, 0.1667, 0.1331], ["C", 0.8333, 0.5, 0.1331], ["C", 0.0, 0.8333, 0.1331], ["C", 0.0, 0.3333, 0.1331], ["Si", 0.1667, 0.6667, 0.1775], ["Si", 0.3333, 0.0, 0.1775], ["Si", 0.1667, 0.1667, 0.1775], ["Si", 0.3333, 0.5, 0.1775], ["Si", 0.5, 0.8333, 0.1775], ["Si", 0.5, 0.3333, 0.1775], ["Si", 0.6667, 0.6667, 0.1775], ["Si", 0.8333, 0.0, 0.1775], ["Si", 0.6667, 0.1667, 0.1775], ["Si", 0.8333, 0.5, 0.1775], ["Si", 0.0, 0.8333, 0.1775], ["Si", 0.0, 0.3333, 0.1775], ["C", 1.0, 0.5, 0.1922], ["C", 0.1667, 0.8333, 0.1922], ["C", 0.0, 0.0, 0.1922], ["C", 0.1667, 0.3333, 0.1922], ["C", 0.3333, 0.6667, 0.1922], ["C", 0.3333, 0.1667, 0.1922], ["C", 0.5, 0.5, 0.1922], ["C", 0.6667, 0.8333, 0.1922], ["C", 0.5, 1.0, 0.1922], ["C", 0.6667, 0.3333, 0.1922], ["C", 0.8333, 0.6667, 0.1922], ["C", 0.8333, 0.1667, 0.1922], ["Si", 1.0, 0.5, 0.2367], ["Si", 0.1667, 0.8333, 0.2367], ["Si", 0.0, 0.0, 0.2367], ["Si", 0.1667, 0.3333, 0.2367], ["Si", 0.3333, 0.6667, 0.2367], ["Si", 0.3333, 0.1667, 0.2367], ["Si", 0.5, 0.5, 0.2367], ["Si", 0.6667, 0.8333, 0.2367], ["Si", 0.5, 1.0, 0.2367], ["Si", 0.6667, 0.3333, 0.2367], ["Si", 0.8333, 0.6667, 0.2367], ["Si", 0.8333, 0.1667, 0.2367], ["C", 0.1667, 0.6667, 0.2515], ["C", 0.3333, 0.0, 0.2515], ["C", 0.1667, 0.1667, 0.2515], ["C", 0.3333, 0.5, 0.2515], ["C", 0.5, 0.8333, 0.2515], ["C", 0.5, 0.3333, 0.2515], ["C", 0.6667, 0.6667, 0.2515], ["C", 0.8333, 0.0, 0.2515], ["C", 0.6667, 0.1667, 0.2515], ["C", 0.8333, 0.5, 0.2515], ["C", 0.0, 0.8333, 0.2515], ["C", 0.0, 0.3333, 0.2515], ["H", 0.1667, 0.6667, 0.2766], ["H", 0.3333, 0.0, 0.2766], ["H", 0.1667, 0.1667, 0.2766], ["H", 0.3333, 0.5, 0.2766], ["H", 0.5, 0.8333, 0.2766], ["H", 0.5, 0.3333, 0.2766], ["H", 0.6667, 0.6667, 0.2766], ["H", 0.8333, 0.0, 0.2766], ["H", 0.6667, 0.1667, 0.2766], ["H", 0.8333, 0.5, 0.2766], ["H", 0.0, 0.8333, 0.2766], ["H", 0.0, 0.3333, 0.2766], ["Ti", 0.5197, 0.9205, 0.9216], ["O", 0.8615, 0.1716, 0.7883], ["O", 0.7464, 0.2602, 0.7354], ["Ti", 0.8739, 0.0545, 0.9312], ["Ti", 0.3267, 0.2529, 0.7794], ["O", 0.4907, 0.8432, 0.8699], ["Ti", 0.2321, 0.2445, 0.9281], ["O", 0.7007, 0.6225, 0.7908], ["O", 0.6424, 0.3214, 0.9616], ["Ti", 0.8065, 0.5645, 0.8795], ["O", 0.2898, 0.439, 0.9092], ["O", 0.319, 0.1601, 0.6825], ["O", 0.5079, 0.4871, 0.6836], ["O", 0.3152, 0.9834, 0.7325], ["O", 0.1765, 0.0318, 0.9098], ["O", 0.0407, 0.1805, 0.9136], ["O", 0.2316, 0.8289, 0.8531], ["Ti", 0.7152, 0.3783, 0.759], ["O", 0.7871, 0.7023, 0.8491], ["Ti", 0.9454, 0.5561, 0.8064], ["O", 0.2043, 0.6218, 0.9012], ["O", 0.1808, 0.2875, 0.7903], ["O", 0.5174, 0.7259, 0.9157], ["O", 0.5369, 0.1989, 0.7817], ["Al", 0.3469, 0.0937, 0.889], ["O", 0.4706, 0.3725, 0.8078], ["O", 0.0698, 0.9694, 0.8424], ["O", 0.7064, 0.0305, 0.9059], ["O", 0.8837, 0.5714, 0.761], ["Ti", 0.4194, 0.0057, 0.7669], ["Ti", 0.5958, 0.3933, 0.9276], ["O", 0.0083, 0.9013, 0.7358], ["O", 0.5407, 0.5187, 0.9599], ["O", 0.9924, 0.7181, 0.9011], ["O", 0.8023, 0.0096, 0.7347], ["O", 0.6993, 0.8365, 0.6832], ["O", 0.8464, 0.8666, 0.9158], ["Ti", 0.1492, 0.4782, 0.7015], ["Ti", 0.0288, 0.8665, 0.9316], ["O", 0.5104, 0.9811, 0.9612], ["Ti", 0.6932, 0.0882, 0.7127], ["O", 0.6805, 0.852, 0.9634], ["Ti", 0.0462, 0.3314, 0.7797], ["Ti", 0.7388, 0.9896, 0.7789], ["O", 0.308, 0.6381, 0.684], ["O", 0.9604, 0.5678, 0.8524], ["O", 0.8493, 0.1594, 0.9622], ["Ti", 0.5676, 0.2479, 0.828], ["O", 0.1773, 0.3465, 0.9617], ["Ti", 0.3836, 0.7994, 0.8326], ["Al", 0.6741, 0.5911, 0.7066], ["O", 0.7433, 0.7323, 0.7341], ["Ti", 0.1687, 0.9797, 0.7091], ["O", 0.6136, 0.3032, 0.6819], ["Ti", 0.8636, 0.7439, 0.7681], ["Al", 0.4701, 0.3099, 0.7041], ["Ti", 0.6745, 0.0062, 0.8567], ["O", 0.0028, 0.9963, 0.6828], ["Al", 0.1111, 0.6829, 0.8771], ["O", 0.1419, 0.8386, 0.9604], ["O", 0.2907, 0.6174, 0.8426], ["O", 0.5362, 0.0081, 0.6851], ["O", 0.4226, 0.9961, 0.9046], ["O", 0.1565, 0.8447, 0.6823], ["O", 0.0057, 0.4887, 0.6819], ["O", 0.8375, 0.6991, 0.9602], ["O", 0.7679, 0.3924, 0.8032], ["O", 0.5955, 0.9102, 0.8151], ["Ti", 0.1808, 0.9264, 0.8205], ["O", 0.1611, 0.3372, 0.6811], ["O", 0.7473, 0.4055, 0.9046], ["O", 0.317, 0.1993, 0.9617], ["O", 0.4204, 0.2726, 0.9062], ["O", 0.6646, 0.1668, 0.8454], ["O", 0.6505, 0.4249, 0.8515], ["O", 0.4934, 0.575, 0.856], ["O", 0.0285, 0.4971, 0.9603], ["Ti", 0.6777, 0.7143, 0.9351], ["O", 0.3261, 0.8641, 0.7966], ["O", 0.0673, 0.4923, 0.7999], ["O", 0.0973, 0.4091, 0.7415], ["O", 0.8289, 0.1641, 0.6818], ["O", 0.2556, 0.0608, 0.7881], ["O", 0.3905, 0.1242, 0.8479], ["O", 0.3479, 0.263, 0.7378], ["O", 0.5734, 0.984, 0.7543], ["Al", 0.8522, 0.8997, 0.7107], ["O", 0.8343, 0.003, 0.852], ["O", 0.665, 0.5771, 0.9061], ["Ti", 0.3858, 0.6081, 0.8825], ["Ti", 0.1846, 0.515, 0.9386], ["O", 0.6174, 0.4368, 0.7318], ["O", 0.847, 0.8972, 0.7931], ["O", 0.0179, 0.7655, 0.8009], ["Al", 0.8834, 0.8849, 0.8349], ["Ti", 0.6072, 0.5471, 0.8281], ["O", 0.323, 0.6554, 0.9622], ["O", 0.823, 0.6569, 0.6821], ["O", 0.0009, 0.0044, 0.9617]]}, "definitions": "The barrier for holes is the channel's valence edge less the insulator's, and that for electrons is the insulator's conduction edge less the channel's. By our own rule, the glass's valence edge passes over one filled level for every 20 anions, which in oxides usually puts it 0.2 to 0.7 eV under the highest, and with nitrogen can put it further. Its conduction edge passes over up to as many empty levels that are spread over fewer than ten atoms.", "run_times": ["r²SCAN and HSE06 on the channel's crystal (8 atoms): 8 s on 16 vCPUs (Intel Xeon).", "melt, quench and vibrations of the glass with PET-MAD, 6 runs (116 atoms): 2,775 to 2,867 s each on 4 vCPUs (AMD EPYC).", "r²SCAN relaxation of the glass in the DFT code, 6 runs (116 atoms): 217 to 786 s each on 16 vCPUs (AMD EPYC, Intel Xeon).", "levels of the glass in the DFT code, once with HSE06 and twice with dielectric-dependent PBE0, 6 runs (116 atoms): 371 to 501 s each on 16 vCPUs (AMD EPYC, Intel Xeon).", "melt and quench of the insulator on the channel with PET-MAD, 10 runs (267 atoms): 1,527 to 2,551 s each on 16 vCPUs (AMD EPYC).", "r²SCAN relaxation of the stack in the DFT code, 10 runs (363 atoms): 159 to 641 s each on 16 vCPUs (AMD EPYC, Intel Xeon)."]}